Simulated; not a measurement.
{"formula": "C6H6O3", "space_group": "P-1", "property": "electric field gradients and quadrupole couplings", "method": {"name": "r²SCAN+rVV10", "program": "dft", "known_error": "In our tests on 74 crystals, 83 quadrupole couplings of various elements lay typically 10% from the measured ones, and within 25% four times in five, though small ones can be far off."}, "notes": ["The gradients are for atoms at rest. Vzz is the tensor's principal value of largest size. A coupling is the size of eQVzz/h, for the isotope's tabulated quadrupole moment Q (Stone, IAEA, INDC(NDS)-0833, 2021). A site's number counts its element's sites in the structure's order.", "Our tests had no ²H. Where water or a CH₃, NH₃ or NH₄ group turns, a measured coupling is an average, and can be far smaller.", "The remaining notes are on the crystal's structure and ground state.", "In a crystal of molecules, the gap in r²SCAN+rVV10 was typically 35 to 45% narrower than by G₀W₀ in our tests."], "caution": "Some of these results are doubtful; see the notes after them.", "structure": {"cell": {"a": 5.402, "b": 6.818, "c": 7.575, "alpha": 104.24, "beta": 100.33, "gamma": 98.37}, "sites": [["C", "2i", 0.072, 0.2839, -0.0005], ["C", "2i", 0.1175, 0.7914, 0.704], ["C", "2i", 0.1218, 0.3258, 0.3323], ["C", "2i", 0.1677, 0.8255, 0.0229], ["C", "2i", 0.2311, 0.3753, 0.1863], ["C", "2i", 0.2497, 0.8547, 0.5661], ["H", "2i", 0.1274, 0.7942, 0.4264], ["H", "2i", 0.2318, 0.3848, 0.4757], ["H", "2i", 0.3025, 0.8937, 0.1557], ["H", "2i", 0.2973, 1.0234, 0.6021], ["H", "2i", 0.325, 0.3999, 0.8788], ["H", "2i", 0.4279, 0.7962, 0.5681], ["O", "2i", 0.1568, 0.3049, 0.8485], ["O", "2i", 0.2618, 0.8636, 0.879], ["O", "2i", 0.4477, 0.4872, 0.2141]], "relaxed_in": "r²SCAN+rVV10", "starting_structure": "a measured one from the Crystallography Open Database"}, "values": {"sites": {"C1": {"Vzz_1e21_V_per_m2": -2.82, "asymmetry": 0.24}, "C2": {"Vzz_1e21_V_per_m2": -4.11, "asymmetry": 0.09}, "C3": {"Vzz_1e21_V_per_m2": 1.65, "asymmetry": 0.2}, "C4": {"Vzz_1e21_V_per_m2": -3.05, "asymmetry": 0.92}, "C5": {"Vzz_1e21_V_per_m2": 3.62, "asymmetry": 0.44}, "C6": {"Vzz_1e21_V_per_m2": 1.14, "asymmetry": 0.66}, "H1": {"Vzz_1e21_V_per_m2": 2.71, "asymmetry": 0.05, "isotope": "2H", "quadrupole_coupling_size_MHz": 0.187, "highest_NQR_line_MHz": 0.143}, "H2": {"Vzz_1e21_V_per_m2": 2.74, "asymmetry": 0.07, "isotope": "2H", "quadrupole_coupling_size_MHz": 0.189, "highest_NQR_line_MHz": 0.145}, "H3": {"Vzz_1e21_V_per_m2": 2.89, "asymmetry": 0.12, "isotope": "2H", "quadrupole_coupling_size_MHz": 0.2, "highest_NQR_line_MHz": 0.156}, "H4": {"Vzz_1e21_V_per_m2": 2.73, "asymmetry": 0.02, "isotope": "2H", "quadrupole_coupling_size_MHz": 0.189, "highest_NQR_line_MHz": 0.143}, "H5": {"Vzz_1e21_V_per_m2": 3.1, "asymmetry": 0.12, "isotope": "2H", "quadrupole_coupling_size_MHz": 0.214, "highest_NQR_line_MHz": 0.167}, "H6": {"Vzz_1e21_V_per_m2": 2.77, "asymmetry": 0.03, "isotope": "2H", "quadrupole_coupling_size_MHz": 0.191, "highest_NQR_line_MHz": 0.145}, "O1": {"Vzz_1e21_V_per_m2": 15.2, "asymmetry": 0.65, "Vzz_axis": "at 45° to the line to its nearest atom, an H", "isotope": "17O", "quadrupole_coupling_size_MHz": 9.44, "highest_NQR_line_MHz": 2.64}, "O2": {"Vzz_1e21_V_per_m2": 14.6, "asymmetry": 0.02, "Vzz_axis": "at 29° to its shortest bond (to C)", "isotope": "17O", "quadrupole_coupling_size_MHz": 9.05, "highest_NQR_line_MHz": 2.71}, "O3": {"Vzz_1e21_V_per_m2": -14.2, "asymmetry": 0.43, "Vzz_axis": "at 88° to its shortest bond (to C)", "isotope": "17O", "quadrupole_coupling_size_MHz": 8.79, "highest_NQR_line_MHz": 2.55}}}, "ground_state": {"method": "r²SCAN+rVV10", "program": "dft", "energy_above_hull_meV_per_atom": 260, "magnetic_order": "none"}, "notes_on_the_results": {"notes": ["By Löwdin's projections, O1's p orbital along the axis of Vzz holds 1.33 electrons, and the two across it 1.77 each on average; O2's p orbital along the axis of Vzz holds 1.27 electrons, and the two across it 1.68 each on average; O3's p orbital along the axis of Vzz holds 1.84 electrons, and the two across it 1.49 each on average. These counts move charge from anions to cations, so they compare only between sites with like neighbours, and to about 0.03 electron. In our tests such counts followed large changes of a gradient, but not always those of about 10%.", "Where the asymmetry is near 1, Vzz's sign and axis say little.", "The remaining notes are on the crystal's structure and ground state.", "Its volume ends 9% smaller and its cell's b ends 7% shorter than in the measured structure from which it began. The calculation leaves out thermal and zero-point expansion.", "Another structure of this formula, in space group P2_12_12_1, made of separate C₆H₆O₃ molecules whose atoms are bonded differently, lies 56 meV per atom below the crystal."]}, "run_times": {"this_property": ["r²SCAN+rVV10 single point with electric field gradients (30 atoms, 168 k-points): 20 s on 16 vCPUs (Intel Xeon).", "r²SCAN+rVV10 single point (30 atoms, 168 k-points): 25 s on 16 vCPUs (Intel Xeon).", "Together these used 12 vCPU-minutes."]}}